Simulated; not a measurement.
{"formula": "La3AcCu2O8", "space_group": "P4mm", "property": "relaxed structure and formation energy", "method": {"name": "r²SCAN+U (U = 3 eV on Cu)", "program": "dft", "known_error": "On oxides, oxysalts and halides of mono- and divalent Cu in our tests, each left out of the fit of its elements' energies, it missed measured formation enthalpies by 0.02 eV per atom on average."}, "notes": ["A learned potential took the relaxation's first steps, and DFT finished it. No distortion of lower symmetry was looked for, except any that an order of spins or orbitals brings, so the crystal may be unstable against one.", "The values with spin–orbit coupling rest on a further run, with no atom moved and the spins started along c. All the others leave it out.", "The hull is built from a list of measured and predicted phases of these elements, in the same method. Most of those were relaxed by a learned potential and then loosely by DFT, which in a few left the potential's cell as it was.", "The energies of the metals with a U, and of O₂, F₂ and Cl₂, each have a shift that is fitted to measured formation enthalpies.", "A label such as La1 counts that element's sites, in the structure's order.", "The formation energy is relative to double hcp La, Cu's fitted energy, fcc Ac and O₂'s fitted energy.", "Our list of phases has no other structure of this formula, so none was compared.", "Actinium has no stable isotope, so this crystal is radioactive.", "Its gap is called direct or indirect in the zone of the magnetic cell, which is twice as large as the crystal's primitive cell and folds its bands.", "In our tests on ten oxides and oxychlorides of divalent Cu, the gap in r²SCAN with a U missed measured ones by 0.4 eV on average, and was from 1.0 too narrow to 0.4 too wide.", "r²SCAN+U can choose the wrong magnetic order, or give one to a crystal that really has none."], "caution": "Some of these results are doubtful; see the notes after them.", "values": {"formation_energy_eV_per_atom": -2.923, "energy_above_hull_meV_per_atom": 12, "band_gap_eV": 0.54, "gap_is_direct": false, "least_direct_gap_eV": 0.84, "density_g_per_cm3": 7.24, "volume_Å3_per_atom": 14.73, "magnetic_order": "antiferromagnetic", "kind_of_order_is_decided_in_this_method": true, "net_moment_μB_per_formula_unit": 0.0, "formation_energy_with_spin_orbit_eV_per_atom": -2.924, "band_gap_with_spin_orbit_eV": 0.52, "dimensions_of_bonding": 3, "is_polar": true, "nearest_neighbours_Å": {"Cu–O": 2.01, "La–O": 2.38, "Ac–O": 2.44}, "neighbours": {"La1, La2 and La3": "8 O (4 at 2.38 and 4 at 2.73 to 2.75 Å) [LaO₈ cube]", "Cu1 and Cu2": "4 O at 2.01 Å [CuO₄ square]", "Ac": "8 O (4 at 2.44 and 4 at 2.81 Å) [AcO₈ cube]", "O1": "2 Cu at 2.01 Å (180° apart) and 4 La (2 at 2.73 and 2 at 2.75 Å)", "O2": "4 La at 2.38 Å", "O3": "2 Cu at 2.01 Å (178° apart), 2 La at 2.74 Å and 2 Ac at 2.81 Å", "O4": "2 La at 2.38 Å and 2 Ac at 2.44 Å"}, "shortest_distances_of_other_pairs_Å": {"La–Cu": 3.39, "Cu–Ac": 3.47, "La–La": 3.72, "La–Ac": 3.82}, "lowest_mixture_of_other_formulas": [{"formula": "La2CuO4", "space_group": "I4/mmm", "share_of_atoms": 0.75, "formation_energy_eV_per_atom": -2.946, "structure_is_from": "the Materials Project"}, {"formula": "Ac2CuO4", "space_group": "I4/mmm", "share_of_atoms": 0.25, "formation_energy_eV_per_atom": -2.903, "structure_is_from": "our own calculations"}], "energy_above_that_mixture_meV_per_atom": 12}, "structure": {"cell": {"a": 4.023, "c": 12.743}, "sites": [["La", "1a", 0, 0, 0], ["La", "1a", 0, 0, 0.2921], ["La", "1b", 0.5, 0.5, 0.492], ["Cu", "1a", 0, 0, 0.6362], ["Cu", "1b", 0.5, 0.5, 0.1464], ["Ac", "1b", 0.5, 0.5, 0.7918], ["O", "2c", 0.5, 0, 0.1468], ["O", "2c", 0.5, 0, 0.3925], ["O", "2c", 0.5, 0, 0.6383], ["O", "2c", 0.5, 0, 0.9002]], "relaxed_in": "r²SCAN+U (U = 3 eV on Cu)", "before_relaxation": {"source": "a guess, made by putting other elements into another crystal's structure, and relaxing or resizing it with learned potentials", "space_group": "P4mm", "cell": {"a": 4.01, "c": 12.64}, "sites": [["La", "1a", 0, 0, 0], ["La", "1a", 0, 0, 0.2911], ["La", "1b", 0.5, 0.5, 0.4929], ["Cu", "1a", 0, 0, 0.6357], ["Cu", "1b", 0.5, 0.5, 0.1471], ["Ac", "1b", 0.5, 0.5, 0.789], ["O", "2c", 0.5, 0, 0.1462], ["O", "2c", 0.5, 0, 0.3924], ["O", "2c", 0.5, 0, 0.6386], ["O", "2c", 0.5, 0, 0.8981]]}}, "notes_on_the_results": {"notes": ["Through its 8 O, La1 shares a face with 1 La, edges with 4 La, 4 Cu and 4 Ac, and corners with 4 La. Through its 8 O, La2 shares a face with 1 La, edges with 8 La and 4 Cu, and corners with 4 La. Through its 8 O, La3 shares a face with 1 Ac, edges with 8 La and 4 Cu, and corners with 4 Ac. Through its 4 O, Cu1 shares edges with 4 La and 4 Ac, and corners with 4 Cu (Cu–O–Cu 178°). Through its 4 O, Cu2 shares edges with 8 La, and corners with 4 Cu (Cu–O–Cu 180°). Through its 8 O, Ac shares a face with 1 La, edges with 4 La, 4 Cu and 4 Ac, and corners with 4 La.", "The relaxed crystal is itself among the listed phases, one built by analogy with a form of La₃NdCu₂O₈.", "Occupations of the d shells' natural orbitals, out of 1 for each spin, with U = 3 eV on Cu: Cu1, majority 1.00 × 3, 0.98, 0.97 and minority 1.00 × 3, 0.97, 0.47; Cu2, majority 1.00 × 3, 0.98, 0.97 and minority 1.00 × 3, 0.97, 0.46.", "The electrons with a U may settle in several states, and this is the lowest that a search found in this cell."]}, "run_times": {"relaxation_and_ground_state": ["The learned potential PET-MAD, first guess at the structure, which DFT may not use (14 atoms): 10 s on 4 vCPUs (AMD EPYC).", "r²SCAN+U single point, 16 runs: from 35 s (14 atoms, 100 k-points, light settings) to 4.2 min (28 atoms, 50 k-points, spin-polarised, light settings) on 4 vCPUs (Intel Xeon), summing to 34 min.", "r²SCAN+U single point, 6 runs (spin-polarised): from 1.7 min (28 atoms, 75 k-points, light settings) to 5.4 min (14 atoms, 432 k-points) on 16 vCPUs (Intel Xeon), summing to 22 min.", "r²SCAN+U search for the lowest filling of the orbitals, 4 runs (spin-polarised, light settings): from 52 s to 3.5 min (both of those: 14 atoms, 16 k-points) on 4 vCPUs (Intel Xeon), summing to 9.2 min.", "r²SCAN+U relaxation, 4 runs (spin-polarised): from 2.7 min (14 atoms, 243 k-points, 6 steps) to 4.5 min (14 atoms, 243 k-points, 8 steps) on 16 vCPUs (Intel Xeon), summing to 16 min.", "r²SCAN+U single point with band energies, 5 runs (28 atoms, spin-polarised): from 75 s (32 k-points, bands at 17 k-points) to 3.6 min (100 k-points, bands at 96 k-points) on 16 vCPUs (Intel Xeon), summing to 12 min.", "r²SCAN+U+SOC single point with band energies (28 atoms, 32 k-points, bands at 17 k-points): 12 min on 16 vCPUs (Intel Xeon).", "Together these used 20 vCPU-hours."]}}